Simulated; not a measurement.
{"formula": "SnP2O7", "space_group": "P2_1/c", "property": "relaxed structure and formation energy", "method": {"name": "r²SCAN", "program": "dft", "known_error": "On oxides and halides in our tests, it missed measured formation enthalpies by 0.07 eV per atom and volumes by 1% on average. Its competing phases and elements may have used any of our builds. Put on one zero, their energies agreed within 0.13 meV per atom in nine of ten, but about one magnetic run in fifty ended in another state."}, "notes": ["A learned potential took the relaxation's first steps, and DFT finished it. No distortion of lower symmetry was looked for, except any that an order of spins or orbitals brings, so the crystal may be unstable against one.", "The values with spin–orbit coupling rest on a further run, with no atom moved. All the others leave it out.", "The hull is built from a list of measured and predicted phases of these elements, in the same method. Most of those were relaxed by a learned potential and then loosely by DFT, which in a few left the potential's cell as it was.", "A label such as P1 counts that element's sites, in the structure's order.", "The formation energy is relative to grey Sn, black P (measured enthalpies usually start from red P or else from white P, which lies higher) and O₂ molecules.", "The gap in r²SCAN is typically 20 to 30% too narrow, by our tests."], "values": {"formation_energy_eV_per_atom": -2.233, "energy_above_hull_meV_per_atom": 0, "cohesive_energy_eV_per_atom": 5.23, "band_gap_eV": 4.97, "gap_is_direct": false, "least_direct_gap_eV": 4.99, "density_g_per_cm3": 3.57, "volume_Å3_per_atom": 13.61, "magnetic_order": "none", "formation_energy_with_spin_orbit_eV_per_atom": -2.231, "band_gap_with_spin_orbit_eV": 4.97, "least_direct_gap_with_spin_orbit_eV": 4.99, "dimensions_of_bonding": 3, "is_polar": false, "nearest_neighbours_Å": {"P–O": 1.5, "Sn–O": 2.02}, "neighbours": {"Sn": "6 O (3 at 2.02, 2 at 2.03 and 1 at 2.04 Å) [SnO₆ octahedron, angles 86 to 94°]", "P1 and P2": "4 O at 1.50 to 1.60 Å", "O1, O2, O3, O4, O5 and O7": "1 P at 1.50 to 1.52 Å and 1 Sn at 2.02 to 2.04 Å (P–O–Sn 127 to 160°)", "O6": "2 P at 1.59 and 1.60 Å (132° apart)"}, "lowest_mixture_of_other_formulas": [{"formula": "Sn5O(PO4)6", "space_group": "R-3", "share_of_atoms": 0.514, "formation_energy_eV_per_atom": -2.118, "structure_is_from": "the Materials Project"}, {"formula": "SnP4O12", "space_group": "C2/c", "share_of_atoms": 0.486, "formation_energy_eV_per_atom": -2.168, "structure_is_from": "the Materials Project"}], "energy_above_that_mixture_meV_per_atom": -91}, "measured": ["Measured on SnP2O7 (Pa-3): volume 14.04 Å³/atom (diffraction)."], "structure": {"cell": {"a": 8.2, "b": 5.222, "c": 13.45, "beta": 108.99}, "sites": [["Sn", "4e", 0.2315, 0.2474, 0.1474], ["P", "4e", 0.2004, 0.7419, 0.4808], ["P", "4e", 0.3255, 0.7278, 0.3014], ["O", "4e", 0.0264, 0.6945, 0.902], ["O", "4e", 0.2126, 0.0353, 0.0175], ["O", "4e", 0.2153, 0.5611, 0.7347], ["O", "4e", 0.2401, 0.0328, 0.7732], ["O", "4e", 0.2612, 0.5738, 0.0718], ["O", "4e", 0.3375, 0.7238, 0.9205], ["O", "4e", 0.4917, 0.2284, 0.1997]], "relaxed_in": "r²SCAN", "before_relaxation": {"source": "a calculated one from the Materials Project", "space_group": "P2_1/c", "cell": {"a": 8.189, "b": 5.217, "c": 13.434, "beta": 108.94}, "sites": [["Sn", "4e", 0.2315, 0.2472, 0.1475], ["P", "4e", 0.2007, 0.7426, 0.481], ["P", "4e", 0.3254, 0.7274, 0.3014], ["O", "4e", 0.0265, 0.6942, 0.9029], ["O", "4e", 0.2132, 0.034, 0.0176], ["O", "4e", 0.2154, 0.5627, 0.7343], ["O", "4e", 0.2402, 0.033, 0.7736], ["O", "4e", 0.2619, 0.5733, 0.0717], ["O", "4e", 0.3364, 0.7227, 0.92], ["O", "4e", 0.492, 0.2275, 0.1993]]}}, "notes_on_the_results": {"notes": ["Through its 6 O, Sn shares corners with 6 P. Through its 4 O, each P shares corners with 3 Sn and 1 P (P–O–P 132°).", "Another structure of this formula, one from the Materials Project in space group P-1, lies 4 meV per atom below the crystal, which counts as a tie, and has nearly the same volume.", "No moments survive from a start with parallel spins.", "The band gap is indirect, from the zone-boundary point k = (0.5, 0, 0) to Γ. The least direct gap lies at Γ. Here k is in the reciprocal axes of the conventional cell."]}, "run_times": {"relaxation_and_ground_state": ["The learned potential PET-MAD, first guess at the structure, which DFT may not use (40 atoms): 18 s on 4 vCPUs (AMD EPYC).", "r²SCAN single point, 2 runs (40 atoms): 9 s (18 k-points, spin-polarised) and 23 s (80 k-points) on 16 vCPUs.", "r²SCAN single point (40 atoms, 12 k-points): 16 s on 4 vCPUs (AMD EPYC).", "r²SCAN relaxation (40 atoms, 18 k-points, 6 steps): 8 s on 16 vCPUs (AMD EPYC).", "r²SCAN single point with band energies, 3 runs (40 atoms, 18 k-points): from 15 s (bands at 25 k-points) to 35 s (bands at 60 k-points) on 16 vCPUs (Intel Xeon), summing to 66 s.", "r²SCAN+SOC single point with band energies (40 atoms, 12 k-points, bands at 14 k-points): 19 s on 16 vCPUs (AMD EPYC).", "Together these used 36 vCPU-minutes."]}}